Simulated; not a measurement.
{"formula": "Ba3V2O8", "space_group": "R-3m", "property": "the optical frequencies, with the atoms that move in each", "method": {"name": "lattice dynamics at Γ, starting from the crystal as relaxed in vdW-DF2", "program": "VASP 6.6.1", "run_in": "vdW-DF2", "as_run": ["VASP calculated the vibrations at Γ from displacements in vdW-DF2, for the relaxed crystal."], "in_general": "The harmonic frequencies at the zone centre of the primitive cell are calculated in the ground state's own method and magnetic order, for a metal or an insulator. They leave out the longitudinal shift, anharmonicity and the rest of the zone, so they can't show that a crystal is stable. Against 15 or more crystals' measurements, r²SCAN's and HSE06's highest frequency was typically 2 or 3% off, more if soft. Our DFT code gives the force constants, or VASP the forces on displaced atoms, from which our own scripts take them. The scripts impose the crystal's symmetry and the acoustic sum rule, and find the modes."}, "notes": ["VASP calculated the vibrations at Γ from displacements in vdW-DF2, for the relaxed crystal."], "structure": {"cell": {"a": 5.945, "c": 21.727}, "sites": [["Ba", "3a", 0, 0, 0], ["Ba", "6c", 0, 0, 0.2052], ["V", "6c", 0, 0, 0.4071], ["O", "6c", 0, 0, 0.3275], ["O", "18h", 0.1604, 0.8396, 0.5659]], "relaxed_in": "vdW-DF2", "starting_structure": "a measured one from the Crystallography Open Database"}, "values": {"lowest_optical_vibration_at_Γ_in_cm⁻¹": 41, "highest_vibration_at_Γ_without_the_longitudinal_shift_in_cm⁻¹": 815}, "notes_on_the_results": {"notes": ["Optical vibrations at Γ in cm⁻¹, each with the element that has the largest share of its kinetic energy: 41 (×2, 67% Ba), 68 (100% O), 94 (×2, 52% Ba), 98 (×2, 97% Ba), 101 (100% O), 103 (93% Ba), 122 (×2, 58% O), 129 (99% Ba), 152 (37% Ba), 156 (×2, 98% O), 158 (×2, 78% O), 175 (51% V), 311 (×2, 99% O), 332 (×2, 91% O), 341 (×2, 81% O), 361 (78% O), 364 (×2, 79% O), 402 (90% O), 740 (×2, 64% O), 745 (×2, 64% O), 770 (78% O), 793 (71% O), 802 (94% O), 815 (90% O). In a polar crystal these are the transverse frequencies.", "Each element's frequency in cm⁻¹, if one of its atoms moved in every primitive cell, all in step, with the other atoms held, as a root mean square over sites and directions: Ba 95, V 486 and O 443. The root mean square of all the frequencies at Γ, with the three acoustic ones as zero, is 399 cm⁻¹."]}, "run_times": {"this_calculation": ["VASP, vdW-DF2 forces in one displaced cell for Γ phonons, 12 runs (13 atoms, 50 k-points): 1.9 to 3.4 min each on 16 vCPUs, summing to 31 min."]}}